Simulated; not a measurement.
{"conductor": "TiSi2 (C49)", "space_group": "Cmcm (63)", "shape": "a free-standing (010) film with both faces ending in Si that, as cut, lies 1.99 Å above the next layer, of Ti", "atoms_in_the_bare_cut's_repeat": "Ti14Si30", "nominal_thickness_nm_at_r²SCAN's_lattice": 4.96, "series": ["The (010) films of TiSi2 (C49) with both faces ending in Si that, as cut, lies 1.99 Å above the next layer, of Ti"], "about": "The ballistic conductance counts the channels that are open along the current, with the atoms at rest. It's the most that this perfect periodic structure could pass, with ideal contacts, and isn't a resistivity: a real line conducts far less once it's longer than a mean free path, and roughness can scatter its surface's states most.", "method": "Plane-wave PAW DFT in VASP, in r²SCAN, PBEsol and RPBE, at 450 eV, with the datasets Si and Ti_pv, about 15 Å of vacuum and no dipole correction. The structure is r²SCAN's, and in PBEsol and RPBE it's scaled evenly to that method's own bulk volume, without being relaxed again. The self-consistent run, which gives the work function, has a Gaussian smearing of 0.06 eV, and k-points that span 60 Å or more. In its fixed potential we took the bands and their slopes at 547 k-points in r²SCAN, on a mesh that is 2 times as fine near the Fermi level. Our own script then continued each level linearly across its cell of that mesh, found the chemical potential at 300 K, and averaged the number of open channels over the electrons' energies. The bulk's values are calculated likewise, along the same direction. The nominal thickness is that of a layer that holds the conductor's atoms at the bulk's mean volume for an atom. The excess energy is at 0 K, over as much of the bulk crystal as its atoms make, with the rest as diamond Si. That is a lower bound, as the conductor may form a richer compound before it can stand beside that element. 1 fΩ m² is 10⁻¹⁵ Ω m², and one quantum is 77.5 µS.", "structure_found_by": "It's a flat cut through the crystal. It keeps r²SCAN's bulk lattice along its plane, in the shortest repeat. PBEsol relaxed all its atoms, both as cut and from a shaken start with no symmetry. The shaken one ended no lower, to within 12 meV, so r²SCAN then relaxed the other. Longer repeats and other packings weren't searched, so it needn't be the lowest form, and a real film might reconstruct or break up. r²SCAN's relaxation has 0.1 eV of smearing, and k-points that span 40 Å or more. With those it also tried a start with parallel moments and one with mixed signs. No moment of 0.1 μB stayed that lowers the cell by 3 meV, so the final runs start with no spin.", "tests": "Our sums gave free electrons' exact conductance within 1% in one, two and three dimensions, but they can miscount at a node or a small gap, usually upwards, unless the mesh there is very fine. Several metals' bulk conductances are within about 1% of those that a second code, our DFT code, gave by another method, and CoSi's and CuAl2's within 3%. A finer mesh moved most tested bulks' by at most about 1%. In seven films, of Cu, Ru, Mo, NiAl, MoP, CoSi and NbAs, a cutoff of 600 eV, 5 Å more vacuum, denser k-points or a finer mesh for the bands moved r²SCAN's conductance by at most 1.1%, its excess energy by 0.4% and its work function by 0.03 eV (0.7%). ", "lab_check": "The conductance hasn't been checked against measurements. The work functions missed our check, on 24 clean faces of ten elements, in films of 1.5 nm or more, against Derry, Kern and Worth's recommended values (as arXiv:1902.07811 quotes them). On average r²SCAN's were 0.28 eV (5.9%) off, PBEsol's 0.20 eV (4.2%) and RPBE's 0.41 eV (8.7%), mostly too low, where our mark was 5%. Their changes between faces were 38 to 43% off, against a mark of 35%, though about 89% had the right sign.", "results": {"r²SCAN": {"ballistic_conductance_along": {"[100]": {"in_quanta_of_2e2_over_h_per_nm_of_width": 23.7, "per_area_of_the_cross_section_per_fOhm_m2": 0.37, "the_bulk's_per_fOhm_m2": 0.362, "over_the_bulk's": 1.02, "quanta_with_the_chemical_potential_shifted_by_eV": {"-0.2": 26.4, "-0.1": 25.4, "+0.1": 21.8, "+0.2": 21.4}, "conductivity_over_the_bulk's_if_all_states_had_one_lifetime": 0.952}, "[001]": {"in_quanta_of_2e2_over_h_per_nm_of_width": 25.9, "per_area_of_the_cross_section_per_fOhm_m2": 0.405, "the_bulk's_per_fOhm_m2": 0.375, "over_the_bulk's": 1.08, "quanta_with_the_chemical_potential_shifted_by_eV": {"-0.2": 26.1, "-0.1": 25.9, "+0.1": 25.3, "+0.2": 25.1}, "conductivity_over_the_bulk's_if_all_states_had_one_lifetime": 0.994}}, "density_of_states_at_the_chemical_potential_per_eV_and_atom_of_the_conductor": 0.297, "the_bulk's_density_of_states": 0.249, "work_function_eV": 5.19, "excess_energy_eV_per_atom": 0.069, "excess_energy_per_nominal_surface_J_m2": 1.92}, "PBEsol": {"lengths_scaled_by": 0.994, "ballistic_conductance_along": {"[100]": {"in_quanta_of_2e2_over_h_per_nm_of_width": 24.4, "per_area_of_the_cross_section_per_fOhm_m2": 0.383, "the_bulk's_per_fOhm_m2": 0.378, "over_the_bulk's": 1.01, "quanta_with_the_chemical_potential_shifted_by_eV": {"-0.2": 26.7, "-0.1": 26.1, "+0.1": 22.5, "+0.2": 22.2}, "conductivity_over_the_bulk's_if_all_states_had_one_lifetime": 0.925}, "[001]": {"in_quanta_of_2e2_over_h_per_nm_of_width": 26.0, "per_area_of_the_cross_section_per_fOhm_m2": 0.409, "the_bulk's_per_fOhm_m2": 0.383, "over_the_bulk's": 1.07, "quanta_with_the_chemical_potential_shifted_by_eV": {"-0.2": 26.6, "-0.1": 26.6, "+0.1": 25.0, "+0.2": 24.6}, "conductivity_over_the_bulk's_if_all_states_had_one_lifetime": 0.954}}, "density_of_states_at_the_chemical_potential_per_eV_and_atom_of_the_conductor": 0.324, "the_bulk's_density_of_states": 0.263, "work_function_eV": 5.18, "excess_energy_eV_per_atom": 0.061, "excess_energy_per_nominal_surface_J_m2": 1.72}, "RPBE": {"lengths_scaled_by": 1.0098, "ballistic_conductance_along": {"[100]": {"in_quanta_of_2e2_over_h_per_nm_of_width": 23.7, "per_area_of_the_cross_section_per_fOhm_m2": 0.367, "the_bulk's_per_fOhm_m2": 0.357, "over_the_bulk's": 1.03, "quanta_with_the_chemical_potential_shifted_by_eV": {"-0.2": 27.1, "-0.1": 25.9, "+0.1": 21.8, "+0.2": 22.1}, "conductivity_over_the_bulk's_if_all_states_had_one_lifetime": 0.951}, "[001]": {"in_quanta_of_2e2_over_h_per_nm_of_width": 25.3, "per_area_of_the_cross_section_per_fOhm_m2": 0.392, "the_bulk's_per_fOhm_m2": 0.366, "over_the_bulk's": 1.07, "quanta_with_the_chemical_potential_shifted_by_eV": {"-0.2": 26.1, "-0.1": 25.9, "+0.1": 24.7, "+0.2": 25.2}, "conductivity_over_the_bulk's_if_all_states_had_one_lifetime": 0.975}}, "density_of_states_at_the_chemical_potential_per_eV_and_atom_of_the_conductor": 0.33, "the_bulk's_density_of_states": 0.27, "work_function_eV": 5.04, "excess_energy_eV_per_atom": 0.057, "excess_energy_per_nominal_surface_J_m2": 1.56}}, "agreement_on_the_conductance_per_area": {"[100]": {"range_across_methods_as_percent_of_their_mean": 4, "it_is": "within 3% of the bulk's in at least one method"}, "[001]": {"range_across_methods_as_percent_of_their_mean": 4, "it_is": "above the bulk's in every method"}}, "inside_the_film": {"about": "In r²SCAN. The shares of the conductance along [100] weigh each state by its projections on the atoms' spheres, which favour d orbitals.", "layers": 36, "spacings_of_the_top_layers_in_the_bulk_and_here_A": [[1.986, 2.103], [0.607, 0.449], [1.576, 1.637]], "percent_of_the_conductance_by_layer_from_the_top": [["Si2", 5.3], ["Ti", 7.4], ["Si", 0.7], ["Si", 0.5], ["Ti", 5.6], ["Si2", 1.1], ["Ti", 5.6], ["Si", 0.4], ["Si", 0.5], ["Ti", 4.7], ["Si2", 1.0], ["Ti", 5.0], ["Si", 0.4], ["Si", 0.4], ["Ti", 4.9], ["Si2", 1.1], ["Ti", 5.0], ["Si", 0.4], ["Si", 0.4], ["Ti", 5.0], ["Si2", 1.1], ["Ti", 4.9], ["Si", 0.4], ["Si", 0.4], ["Ti", 5.0], ["Si2", 1.0], ["Ti", 4.7], ["Si", 0.5], ["Si", 0.4], ["Ti", 5.6], ["Si2", 1.1], ["Ti", 5.6], ["Si", 0.5], ["Si", 0.7], ["Ti", 7.4], ["Si2", 5.3]], "surface_states": {"about": "States with over three quarters of their weight within 5 Å of the outermost atoms. We haven't tested which of them are topological.", "percent_of_the_conductance": 24, "percent_of_the_atoms_that_lie_there": 27}}, "structure_in_r²SCAN": {"repeat_A": [[3.5282, 0.0, 0.0], [0.0, 3.5662, 0.0]], "currents'_directions": {"[100]": [1.0, 0.0, 0.0], "[001]": [0.0, -1.0, 0.0]}, "atoms_A": [["Si", 1.764, -0.892, 7.451], ["Si", 3.528, -2.675, 7.532], ["Ti", 3.528, -0.892, 9.595], ["Si", 1.764, -2.675, 10.043], ["Si", 1.764, -0.892, 11.68], ["Ti", 3.528, -2.675, 12.344], ["Si", 3.528, -0.892, 14.308], ["Si", 1.764, -2.675, 14.317], ["Ti", 1.764, -0.892, 16.308], ["Si", 3.528, -2.675, 16.891], ["Si", 3.528, -0.892, 18.468], ["Ti", 1.764, -2.675, 19.075], ["Si", 1.764, -0.892, 21.049], ["Si", 3.528, -2.675, 21.059], ["Ti", 3.528, -0.892, 23.036], ["Si", 1.764, -2.675, 23.633], ["Si", 1.764, -0.892, 25.207], ["Ti", 3.528, -2.675, 25.809], ["Si", 3.528, -0.892, 27.782], ["Si", 1.764, -2.675, 27.791], ["Ti", 1.764, -0.892, 29.765], ["Si", 3.528, -2.675, 30.363], ["Si", 3.528, -0.892, 31.937], ["Ti", 1.764, -2.675, 32.535], ["Si", 1.764, -0.892, 34.509], ["Si", 3.528, -2.675, 34.518], ["Ti", 3.528, -0.892, 36.491], ["Si", 1.764, -2.675, 37.093], ["Si", 1.764, -0.892, 38.667], ["Ti", 3.528, -2.675, 39.264], ["Si", 3.528, -0.892, 41.241], ["Si", 1.764, -2.675, 41.251], ["Ti", 1.764, -0.892, 43.225], ["Si", 3.528, -2.675, 43.832], ["Si", 3.528, -0.892, 45.409], ["Ti", 1.764, -2.675, 45.992], ["Si", 1.764, -0.892, 47.983], ["Si", 3.528, -2.675, 47.992], ["Ti", 3.528, -0.892, 49.956], ["Si", 1.764, -2.675, 50.62], ["Si", 1.764, -0.892, 52.257], ["Ti", 3.528, -2.675, 52.705], ["Si", 3.528, -0.892, 54.768], ["Si", 1.764, -2.675, 54.849]]}, "run_times": ["r²SCAN relaxation of a bulk crystal, in VASP, 4 runs (2 to 6 atoms): 14 to 441 s each on 16 vCPUs (AMD EPYC, Intel Xeon).", "r²SCAN bands of a bulk crystal, in VASP (6 atoms): 3,177 s on 32 vCPUs (Intel Xeon).", "PBEsol relaxation of a bulk crystal, in VASP, 4 runs (2 to 6 atoms): 5 to 194 s each on 16 vCPUs (AMD EPYC, Intel Xeon).", "PBEsol bands of a bulk crystal, in VASP (6 atoms): 1,319 s on 32 vCPUs (Intel Xeon).", "RPBE relaxation of a bulk crystal, in VASP, 4 runs (2 to 6 atoms): 10 to 260 s each on 16 vCPUs (AMD EPYC, Intel Xeon).", "RPBE bands of a bulk crystal, in VASP (6 atoms): 2,417 s on 32 vCPUs (AMD EPYC).", "PBEsol relaxation of a film, in VASP, 2 runs (44 atoms): 3,853 to 10,659 s each on 32 vCPUs (AMD EPYC, Intel Xeon).", "r²SCAN relaxation of a film, in VASP (44 atoms): 5,783 s on 32 vCPUs (AMD EPYC).", "r²SCAN single point of a film, in VASP, 2 runs (44 atoms): 2,856 to 5,791 s each on 32 vCPUs (AMD EPYC, Intel Xeon).", "r²SCAN bands of a film, in VASP (44 atoms): 22,334 s on 32 vCPUs (AMD EPYC).", "r²SCAN single point of a bulk crystal, in VASP, 2 runs (2 to 6 atoms): 27 to 308 s each on 16 vCPUs (AMD EPYC).", "PBEsol bands of a film, in VASP (44 atoms): 9,132 s on 32 vCPUs (Intel Xeon).", "PBEsol single point of a bulk crystal, in VASP, 2 runs (2 to 6 atoms): 9 to 144 s each on 16 vCPUs (AMD EPYC, Intel Xeon).", "RPBE bands of a film, in VASP (44 atoms): 11,936 s on 32 vCPUs (Intel Xeon).", "RPBE single point of a bulk crystal, in VASP, 2 runs (2 to 6 atoms): 9 to 143 s each on 16 vCPUs (AMD EPYC, Intel Xeon)."]}